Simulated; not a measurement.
{"formula": "K2EuNb2O7", "space_group": "I4/mmm", "property": "magnetic ground state among collinear orders", "method": {"name": "r²SCAN", "program": "dft", "known_error": "On compounds whose moments are Eu's in our tests, it told rightly whether a magnet has a net moment or is an antiferromagnet in 40 of 65, gave a net moment to 25 of the 51 antiferromagnets, and gave moments to all 6 that have no magnetic order. Its competing phases and elements may have used any of our builds. Put on one zero, their energies agreed within 0.13 meV per atom in nine of ten, but about one magnetic run in fifty ended in another state."}, "notes": ["The moments are spins alone, and a site's is that within a sphere whose radius is about 0.4 of its atom's shortest bond.", "r²SCAN can make the volume of a compound of divalent Eu 5% too small.", "r²SCAN can choose the wrong magnetic order in a metal."], "caution": "Some of these results are doubtful; see the notes after them.", "structure": {"cell": {"a": 3.985, "c": 21.662}, "sites": [["K", "4e", 0, 0, 0.1919], ["Eu", "2a", 0, 0, 0], ["Nb", "4e", 0, 0, 0.4032], ["O", "2b", 0, 0, 0.5], ["O", "4e", 0, 0, 0.3179], ["O", "8g", 0, 0.5, 0.0863]], "relaxed_in": "r²SCAN", "starting_structure": "a calculated one from the Open Quantum Materials Database"}, "values": {"magnetic_order": "antiferromagnetic", "kind_of_order_is_decided_in_this_method": false, "net_moment_μB_per_formula_unit": 0.0, "site_moments_μB": {"Eu": [6.64, -6.64]}, "list_of_orders": [{"order": "the ground state's order (spins opposed in all of the Eu–Eu pairs at 3.99 Å, none at 5.64 Å and half at 11.19 Å)", "energy_meV_per_magnetic_atom": -7.0}, {"order": "spins opposed in none of the Eu–Eu pairs at 3.99 Å, none at 5.64 Å and all at 11.19 Å", "energy_meV_per_magnetic_atom": 0.0}, {"order": "parallel spins", "energy_meV_per_magnetic_atom": 0}, {"order": "spins opposed in half of the Eu–Eu pairs at 3.99 Å, all at 5.64 Å and half at 11.19 Å", "energy_meV_per_magnetic_atom": 2.5}]}, "ground_state": {"method": "r²SCAN", "program": "dft", "energy_above_hull_meV_per_atom": 0}, "notes_on_the_results": {"notes": ["By their coarse meshes of k-points, the list's energies can be several meV off.", "The magnetic order is undecided, since the lowest states are too close to rank with confidence. One of them has a net moment of 6.8 μB per formula unit, and the values are for another. Spins are opposed in all of the Eu–Eu pairs at 3.99 Å and in none at 5.64 Å. The spins form alternating (110) layers, 2.8 Å apart. The pairs that O bridges at over 140° are Eu–O–Eu at 5.64 Å (180°), all parallel.", "This is the lowest state found from 20 collinear starts. The list's distances and energies, per Eu, are from rougher runs with fewer k-points, on one structure close to the final one. With the two compared states relaxed and with the full k-points, this state lies 0.8 meV per Eu below parallel spins.", "The starting structure's symmetry leaves electrons in a partly filled degenerate level, so strains that split it were tried too, and led to this state. Parallel spins weren't found with the same distortion, so the small difference between the two may hold more than a coupling of the spins.", "r²SCAN puts europium's filled 4f states too high, which often closes a gap. In that functional the crystal's electrons nearly fill whole bands, so the real one may well be a semiconductor."]}}